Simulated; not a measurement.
{"material": "monolayer TiS₃ on Sb(01-12)", "family": "contacts to monolayer semiconductors", "design": {"channel": "TiS3", "contact": "Sb", "face": "(01-12)"}, "system": "monolayer TiS₃ on Sb(01-12)", "channel": "TiS₃", "contact": "Sb", "contact_structure": "arsenic type", "contact_face": "(01-12)", "method": "One unstrained sheet on a slab of the contact, relaxed in r²SCAN+rVV10 by our DFT code, with 0.1 eV of Gaussian smearing, from a structure that the learned potential PET-MAD had chosen and relaxed. The free sheet's HSE06 band edges, with spin–orbit shifts from r²SCAN in VASP, are placed by the electrostatic potential at the sheet's innermost atoms. The values are the cells' weighted mean.", "check_against_measurements": {"summary": "Against published spectra of 18 monolayers on clean conductors (such as those of Bruix et al.), hole barriers were 0.20 eV off (root mean square, and 0.64 at worst), and the change from one channel to another 0.13 eV off, while three monolayer transistors' electron barriers (Xing et al. and Liu et al.) were 0.16 to 0.63 eV under the calculated ones. The change from one contact to another is much less sure: in those spectra it was 0.23 eV off, no better than predicting no change (0.20), and in devices, mostly of thicker flakes that were calculated as one sheet, it was 0.34 eV off against 0.42, a gain that rests on one laboratory's series, with only 5 of 14 large calculated changes measured at half their size or more. One more measured contact gave no result, as its relaxation didn't settle. A later comparison, with one spectrum each of MoSSe, WSSe, PtTe₂, phosphorene, arsenene and PbI₂ (such as that of Sakano et al.), was worse: their hole barriers were 0.38 eV off (0.73 for phosphorene), and a change of channel 0.41 eV, against 0.73 for predicting none. Beyond those, only the dichalcogenides of Mo and W, PtSe₂, InSe and GaSe were compared. The other properties, the metallic compounds and most of the other contacts weren't.", "properties": {"electron barrier": {"bar": "missed, with an error of 0.23 eV in a change of contact in spectra, against 0.20 for predicting no change, though it met the bar in devices and, over all the spectra, for a change of channel", "least_change_taken_as_resolved": "0.45 eV"}, "hole barrier": {"bar": "missed, with an error of 0.23 eV in a change of contact in spectra, against 0.20 for predicting no change, though it met the bar in devices and, over all the spectra, for a change of channel", "least_change_taken_as_resolved": "0.45 eV"}}, "failed": {"a barrier's change between two contacts, against spectra": "an error in a change of 0.23 eV, against a bar of 0.40 and 0.20 for predicting no change, though it beat that against devices"}}, "limits": "This is an ideal, clean and static contact to an undoped sheet, unlike a metal that is evaporated straight onto one. The free sheet's edges are moved rigidly, which leaves out the contact's screening of the gap and the mixing of their states. Barriers read from transistors can be far lower. Only pure Fe, Co and Ni have spin, and no charge density wave is looked for, though a contact's free top layer can relax into one. The sheet can shift one thin slab's work function by up to about 0.3 eV.", "definitions": "The electron barrier is the sheet's conduction edge less the Fermi level, and the hole barrier the Fermi level less its valence edge. The spacing is between the two facing planes of atoms. The work of separation parts the two without letting either relax.", "free_sheet": {"structure": "ZrSe₃ type", "lattice_A": [3.401, 5.006], "ionisation_energy_eV": 5.817, "electron_affinity_eV": 4.702}, "values": {"electron_barrier_eV": 0.288, "hole_barrier_eV": 0.827, "work_function_of_slab_underside_eV": 4.341, "vacuum_level_change_on_adding_sheet_eV": 0.668, "rigid_work_of_separation_J_per_m2": 0.37, "spacing_between_outer_planes_A": 3.398}, "cells": [{"contact_thickness": "8 planes", "contact_strains": [0.0402, 0.0016], "area_A2": 102.15, "weight": 0.5, "values": {"electron_barrier_eV": 0.289, "hole_barrier_eV": 0.826, "work_function_of_slab_underside_eV": 4.301, "vacuum_level_change_on_adding_sheet_eV": 0.701, "rigid_work_of_separation_J_per_m2": 0.371, "spacing_between_outer_planes_A": 3.397}, "largest_force_eV_per_A": 0.02, "structure_from_learned_potential": {"cell_A": [[0.0, 10.012, 0.0], [-10.203, 0.0, 0.0], [0.0, 0.0, 32.263]], "symbols": ["Ti", "Ti", "S", "S", "S", "S", "S", "S", "Ti", "Ti", "S", "S", "S", "S", "S", "S", "Ti", "Ti", "S", "S", "S", "S", "S", "S", "Ti", "Ti", "S", "S", "S", "S", "S", "S", "Ti", "Ti", "S", "S", "S", "S", "S", "S", "Ti", "Ti", "S", "S", "S", "S", "S", "S", "Sb", "Sb", "Sb", "Sb", "Sb", "Sb", "Sb", "Sb", "Sb", "Sb", "Sb", "Sb", "Sb", "Sb", "Sb", "Sb", "Sb", "Sb", "Sb", "Sb", "Sb", "Sb", "Sb", "Sb", "Sb", "Sb", "Sb", "Sb", "Sb", "Sb", "Sb", "Sb", "Sb", "Sb", "Sb", "Sb", "Sb", "Sb", "Sb", "Sb"], "positions_A": [[-12.892, 8.021, 23.764], [-11.189, 10.525, 21.101], [-12.874, 9.5, 19.592], [-11.194, 9.033, 25.262], [-12.899, 11.538, 19.59], [-11.192, 12.01, 25.259], [-12.89, 10.525, 22.856], [-11.191, 8.022, 21.993], [-12.893, 13.03, 23.762], [-11.198, 15.535, 21.092], [-12.897, 14.504, 19.586], [-11.196, 14.044, 25.26], [-12.902, 16.543, 19.566], [-11.191, 17.012, 25.258], [-12.895, 15.532, 22.847], [-11.191, 13.03, 21.993], [-9.49, 8.02, 23.765], [-7.793, 10.526, 21.102], [-9.475, 9.511, 19.584], [-7.792, 9.034, 25.262], [-9.502, 11.549, 19.605], [-7.79, 12.011, 25.26], [-9.489, 10.523, 22.858], [-7.789, 8.023, 21.992], [-9.492, 13.03, 23.764], [-7.793, 15.536, 21.088], [-9.499, 14.522, 19.57], [-7.794, 14.044, 25.26], [-9.502, 16.561, 19.59], [-7.789, 17.013, 25.259], [-9.492, 15.531, 22.847], [-7.791, 13.03, 21.992], [-6.089, 8.022, 23.764], [-4.386, 10.526, 21.099], [-6.073, 9.507, 19.584], [-4.392, 9.034, 25.261], [-6.106, 11.546, 19.594], [-4.389, 12.01, 25.259], [-6.087, 10.524, 22.854], [-4.389, 8.023, 21.991], [-6.09, 13.029, 23.762], [-4.398, 15.534, 21.087], [-6.099, 14.515, 19.572], [-4.394, 14.044, 25.259], [-6.098, 16.551, 19.569], [-4.388, 17.012, 25.258], [-6.092, 15.532, 22.847], [-4.39, 13.03, 21.991], [0.145, 0.081, 16.137], [-1.883, 4.094, 16.146], [-5.964, 2.084, 16.145], [-3.936, 8.094, 16.15], [-8.015, 6.098, 16.14], [-4.615, 5.22, 16.145], [-6.667, 9.223, 16.154], [-0.542, 7.22, 16.151], [-8.698, 3.223, 16.154], [-2.588, 1.229, 16.142], [-0.841, 7.096, 13.301], [-2.882, 1.089, 13.301], [-6.963, 9.099, 13.301], [-4.922, 5.094, 13.301], [-9.004, 3.092, 13.301], [-5.658, 2.23, 13.288], [-7.698, 6.235, 13.288], [-1.576, 4.232, 13.288], [-9.739, 0.228, 13.288], [-3.617, 8.237, 13.288], [-1.682, 4.181, 9.844], [-3.723, 8.185, 9.844], [-7.804, 6.183, 9.844], [-5.763, 2.178, 9.844], [-9.844, 0.176, 9.844], [-6.499, 9.326, 9.845], [-8.539, 3.319, 9.845], [-2.418, 1.317, 9.845], [-0.377, 7.324, 9.845], [-4.458, 5.322, 9.845], [-2.523, 1.265, 7.008], [-4.564, 5.27, 7.008], [-8.645, 3.268, 7.008], [-6.604, 9.275, 7.008], [-0.482, 7.272, 7.008], [-7.34, 6.411, 7.0], [-9.38, 0.404, 7.0], [-3.258, 8.413, 7.0], [-1.218, 4.408, 7.0], [-5.299, 2.406, 7.0]]}, "structure_after_dft": {"cell_A": [[0.0, 10.012, 0.0], [-10.203, 0.0, 0.0], [0.0, 0.0, 32.263]], "symbols": ["Ti", "Ti", "S", "S", "S", "S", "S", "S", "Ti", "Ti", "S", "S", "S", "S", "S", "S", "Ti", "Ti", "S", "S", "S", "S", "S", "S", "Ti", "Ti", "S", "S", "S", "S", "S", "S", "Ti", "Ti", "S", "S", "S", "S", "S", "S", "Ti", "Ti", "S", "S", "S", "S", "S", "S", "Sb", "Sb", "Sb", "Sb", "Sb", "Sb", "Sb", "Sb", "Sb", "Sb", "Sb", "Sb", "Sb", "Sb", "Sb", "Sb", "Sb", "Sb", "Sb", "Sb", "Sb", "Sb", "Sb", "Sb", "Sb", "Sb", "Sb", "Sb", "Sb", "Sb", "Sb", "Sb", "Sb", "Sb", "Sb", "Sb", "Sb", "Sb", "Sb", "Sb"], "positions_A": [[-12.891, 8.021, 23.73], [-11.184, 10.525, 21.074], [-12.872, 9.501, 19.569], [-11.189, 9.038, 25.23], [-12.891, 11.541, 19.569], [-11.192, 12.013, 25.232], [-12.888, 10.524, 22.841], [-11.191, 8.021, 21.956], [-12.892, 13.03, 23.73], [-11.197, 15.534, 21.068], [-12.906, 14.499, 19.582], [-11.193, 14.049, 25.23], [-12.894, 16.538, 19.53], [-11.19, 17.014, 25.229], [-12.896, 15.535, 22.831], [-11.191, 13.03, 21.958], [-9.49, 8.02, 23.73], [-7.79, 10.526, 21.08], [-9.477, 9.509, 19.565], [-7.788, 9.037, 25.23], [-9.494, 11.549, 19.571], [-7.79, 12.012, 25.231], [-9.489, 10.527, 22.843], [-7.789, 8.023, 21.957], [-9.491, 13.03, 23.732], [-7.792, 15.531, 21.066], [-9.505, 14.52, 19.547], [-7.791, 14.047, 25.231], [-9.484, 16.559, 19.573], [-7.789, 17.014, 25.228], [-9.493, 15.53, 22.832], [-7.792, 13.03, 21.958], [-6.088, 8.022, 23.729], [-4.379, 10.524, 21.079], [-6.075, 9.512, 19.57], [-4.387, 9.039, 25.229], [-6.094, 11.55, 19.585], [-4.389, 12.013, 25.231], [-6.086, 10.524, 22.84], [-4.388, 8.021, 21.955], [-6.09, 13.029, 23.731], [-4.397, 15.534, 21.062], [-6.106, 14.515, 19.543], [-4.39, 14.048, 25.229], [-6.089, 16.555, 19.549], [-4.389, 17.015, 25.23], [-6.092, 15.531, 22.832], [-4.39, 13.028, 21.958], [0.129, 0.079, 16.154], [-1.902, 4.085, 16.166], [-5.984, 2.081, 16.17], [-3.954, 8.083, 16.176], [-8.03, 6.091, 16.162], [-4.582, 5.243, 16.151], [-6.633, 9.246, 16.16], [-0.508, 7.25, 16.159], [-8.664, 3.248, 16.164], [-2.554, 1.245, 16.146], [-0.841, 7.096, 13.281], [-2.882, 1.089, 13.281], [-6.963, 9.099, 13.281], [-4.922, 5.094, 13.281], [-9.004, 3.092, 13.281], [-5.658, 2.23, 13.275], [-7.698, 6.235, 13.275], [-1.576, 4.232, 13.275], [-9.739, 0.228, 13.275], [-3.617, 8.237, 13.275], [-1.682, 4.181, 9.953], [-3.723, 8.185, 9.953], [-7.804, 6.183, 9.953], [-5.763, 2.178, 9.953], [-9.844, 0.176, 9.953], [-6.499, 9.326, 9.943], [-8.539, 3.319, 9.943], [-2.418, 1.317, 9.943], [-0.377, 7.324, 9.943], [-4.458, 5.322, 9.943], [-2.523, 1.265, 7.068], [-4.564, 5.27, 7.068], [-8.645, 3.268, 7.068], [-6.604, 9.275, 7.068], [-0.482, 7.272, 7.068], [-7.34, 6.411, 7.066], [-9.38, 0.404, 7.066], [-3.258, 8.413, 7.066], [-1.218, 4.408, 7.066], [-5.299, 2.406, 7.066]]}}, {"contact_thickness": "10 planes", "contact_strains": [0.0402, 0.0016], "area_A2": 102.15, "weight": 0.5, "values": {"electron_barrier_eV": 0.287, "hole_barrier_eV": 0.828, "work_function_of_slab_underside_eV": 4.38, "vacuum_level_change_on_adding_sheet_eV": 0.635, "rigid_work_of_separation_J_per_m2": 0.37, "spacing_between_outer_planes_A": 3.399}, "largest_force_eV_per_A": 0.025, "structure_from_learned_potential": {"cell_A": [[0.0, 10.012, 0.0], [-10.203, 0.0, 0.0], [0.0, 0.0, 35.246]], "symbols": ["Ti", "Ti", "S", "S", "S", "S", "S", "S", "Ti", "Ti", "S", "S", "S", "S", "S", "S", "Ti", "Ti", "S", "S", "S", "S", "S", "S", "Ti", "Ti", "S", "S", "S", "S", "S", "S", "Ti", "Ti", "S", "S", "S", "S", "S", "S", "Ti", "Ti", "S", "S", "S", "S", "S", "S", "Sb", "Sb", "Sb", "Sb", "Sb", "Sb", "Sb", "Sb", "Sb", "Sb", "Sb", "Sb", "Sb", "Sb", "Sb", "Sb", "Sb", "Sb", "Sb", "Sb", "Sb", "Sb", "Sb", "Sb", "Sb", "Sb", "Sb", "Sb", "Sb", "Sb", "Sb", "Sb", "Sb", "Sb", "Sb", "Sb", "Sb", "Sb", "Sb", "Sb", "Sb", "Sb", "Sb", "Sb", "Sb", "Sb", "Sb", "Sb", "Sb", "Sb"], "positions_A": [[-13.728, 6.125, 26.748], [-12.034, 8.635, 24.084], [-13.721, 7.634, 22.55], [-12.031, 7.138, 28.246], [-13.744, 9.672, 22.604], [-12.027, 10.113, 28.242], [-13.728, 8.628, 25.841], [-12.029, 6.13, 24.974], [-13.729, 11.133, 26.748], [-12.028, 13.643, 24.073], [-13.73, 12.638, 22.544], [-12.031, 12.146, 28.244], [-13.739, 14.677, 22.586], [-12.027, 15.117, 28.241], [-13.727, 13.635, 25.834], [-12.028, 11.136, 24.975], [-10.328, 6.127, 26.746], [-8.625, 8.632, 24.082], [-10.316, 7.613, 22.564], [-8.631, 7.14, 28.243], [-10.346, 9.652, 22.568], [-8.628, 10.115, 28.244], [-10.327, 8.63, 25.836], [-8.628, 6.128, 24.974], [-10.328, 11.132, 26.746], [-8.633, 13.637, 24.071], [-10.328, 12.62, 22.554], [-8.632, 12.148, 28.243], [-10.334, 14.656, 22.556], [-8.628, 15.118, 28.242], [-10.328, 13.636, 25.832], [-8.627, 11.134, 24.973], [-6.927, 6.126, 26.747], [-5.228, 8.633, 24.085], [-6.916, 7.595, 22.593], [-5.23, 7.138, 28.246], [-6.938, 9.634, 22.555], [-5.226, 10.114, 28.243], [-6.928, 8.632, 25.84], [-5.226, 6.128, 24.977], [-6.928, 11.134, 26.748], [-5.229, 13.64, 24.078], [-6.921, 12.602, 22.578], [-5.23, 12.147, 28.245], [-6.932, 14.641, 22.548], [-5.226, 15.117, 28.242], [-6.929, 13.637, 25.833], [-5.227, 11.136, 24.977], [0.149, 0.09, 19.169], [-1.896, 4.099, 19.153], [-5.982, 2.102, 19.167], [-3.942, 8.087, 19.15], [-8.029, 6.095, 19.174], [-4.601, 5.226, 19.138], [-6.644, 9.255, 19.128], [-0.523, 7.237, 19.145], [-8.687, 3.236, 19.127], [-2.553, 1.238, 19.145], [-0.841, 7.096, 16.222], [-2.882, 1.089, 16.222], [-6.963, 9.099, 16.222], [-4.922, 5.094, 16.222], [-9.004, 3.092, 16.222], [-5.658, 2.23, 16.225], [-7.698, 6.235, 16.225], [-1.576, 4.232, 16.225], [-9.739, 0.228, 16.225], [-3.617, 8.237, 16.225], [-1.682, 4.181, 13.11], [-3.723, 8.185, 13.11], [-7.804, 6.183, 13.11], [-5.763, 2.178, 13.11], [-9.844, 0.176, 13.11], [-6.499, 9.326, 13.068], [-8.539, 3.319, 13.068], [-2.418, 1.317, 13.068], [-0.377, 7.324, 13.068], [-4.458, 5.322, 13.068], [-2.523, 1.265, 9.93], [-4.564, 5.27, 9.93], [-8.645, 3.268, 9.93], [-6.604, 9.275, 9.93], [-0.482, 7.272, 9.93], [-7.34, 6.411, 9.926], [-9.38, 0.404, 9.926], [-3.258, 8.413, 9.926], [-1.218, 4.408, 9.926], [-5.299, 2.406, 9.926], [-3.364, 8.362, 7.021], [-5.405, 2.354, 7.021], [-9.486, 0.352, 7.021], [-7.445, 6.359, 7.021], [-1.323, 4.357, 7.021], [-8.181, 3.495, 7.0], [-0.018, 7.5, 7.0], [-4.1, 5.498, 7.0], [-2.059, 1.493, 7.0], [-6.14, 9.502, 7.0]]}, "structure_after_dft": {"cell_A": [[0.0, 10.012, 0.0], [-10.203, 0.0, 0.0], [0.0, 0.0, 35.246]], "symbols": ["Ti", "Ti", "S", "S", "S", "S", "S", "S", "Ti", "Ti", "S", "S", "S", "S", "S", "S", "Ti", "Ti", "S", "S", "S", "S", "S", "S", "Ti", "Ti", "S", "S", "S", "S", "S", "S", "Ti", "Ti", "S", "S", "S", "S", "S", "S", "Ti", "Ti", "S", "S", "S", "S", "S", "S", "Sb", "Sb", "Sb", "Sb", "Sb", "Sb", "Sb", "Sb", "Sb", "Sb", "Sb", "Sb", "Sb", "Sb", "Sb", "Sb", "Sb", "Sb", "Sb", "Sb", "Sb", "Sb", "Sb", "Sb", "Sb", "Sb", "Sb", "Sb", "Sb", "Sb", "Sb", "Sb", "Sb", "Sb", "Sb", "Sb", "Sb", "Sb", "Sb", "Sb", "Sb", "Sb", "Sb", "Sb", "Sb", "Sb", "Sb", "Sb", "Sb", "Sb"], "positions_A": [[-13.728, 6.128, 26.74], [-12.032, 8.63, 24.092], [-13.716, 7.609, 22.585], [-12.027, 7.145, 28.24], [-13.739, 9.648, 22.576], [-12.029, 10.12, 28.24], [-13.729, 8.632, 25.854], [-12.027, 6.128, 24.967], [-13.729, 11.137, 26.741], [-12.026, 13.633, 24.075], [-13.737, 12.621, 22.556], [-12.029, 12.155, 28.24], [-13.724, 14.66, 22.578], [-12.027, 15.121, 28.238], [-13.728, 13.636, 25.842], [-12.029, 11.135, 24.966], [-10.327, 6.128, 26.739], [-8.62, 8.627, 24.09], [-10.318, 7.615, 22.578], [-8.626, 7.145, 28.24], [-10.334, 9.652, 22.591], [-8.628, 10.12, 28.24], [-10.326, 8.63, 25.851], [-8.626, 6.127, 24.964], [-10.329, 11.136, 26.74], [-8.632, 13.638, 24.074], [-10.334, 12.619, 22.553], [-8.628, 12.155, 28.238], [-10.327, 14.659, 22.559], [-8.627, 15.122, 28.239], [-10.328, 13.636, 25.841], [-8.628, 11.134, 24.967], [-6.926, 6.127, 26.74], [-5.223, 8.63, 24.085], [-6.908, 7.607, 22.578], [-5.226, 7.144, 28.24], [-6.937, 9.648, 22.579], [-5.226, 10.121, 28.241], [-6.924, 8.63, 25.852], [-5.226, 6.126, 24.967], [-6.927, 11.137, 26.74], [-5.228, 13.635, 24.081], [-6.933, 12.606, 22.585], [-5.228, 12.156, 28.239], [-6.923, 14.645, 22.548], [-5.225, 15.12, 28.239], [-6.93, 13.639, 25.841], [-5.226, 11.135, 24.967], [0.138, 0.073, 19.176], [-1.911, 4.082, 19.172], [-5.984, 2.08, 19.173], [-3.956, 8.079, 19.159], [-8.04, 6.078, 19.186], [-4.592, 5.248, 19.138], [-6.629, 9.263, 19.126], [-0.512, 7.253, 19.142], [-8.664, 3.248, 19.135], [-2.539, 1.251, 19.147], [-0.841, 7.096, 16.23], [-2.882, 1.089, 16.23], [-6.963, 9.099, 16.23], [-4.922, 5.094, 16.23], [-9.004, 3.092, 16.23], [-5.658, 2.23, 16.242], [-7.698, 6.235, 16.242], [-1.576, 4.232, 16.242], [-9.739, 0.228, 16.242], [-3.617, 8.237, 16.242], [-1.682, 4.181, 13.113], [-3.723, 8.185, 13.113], [-7.804, 6.183, 13.113], [-5.763, 2.178, 13.113], [-9.844, 0.176, 13.113], [-6.499, 9.326, 13.052], [-8.539, 3.319, 13.052], [-2.418, 1.317, 13.052], [-0.377, 7.324, 13.052], [-4.458, 5.322, 13.052], [-2.523, 1.265, 9.92], [-4.564, 5.27, 9.92], [-8.645, 3.268, 9.92], [-6.604, 9.275, 9.92], [-0.482, 7.272, 9.92], [-7.34, 6.411, 9.932], [-9.38, 0.404, 9.932], [-3.258, 8.413, 9.932], [-1.218, 4.408, 9.932], [-5.299, 2.406, 9.932], [-3.364, 8.362, 7.029], [-5.405, 2.354, 7.029], [-9.486, 0.352, 7.029], [-7.445, 6.359, 7.029], [-1.323, 4.357, 7.029], [-8.181, 3.495, 6.986], [-0.018, 7.5, 6.986], [-4.1, 5.498, 6.986], [-2.059, 1.493, 6.986], [-6.14, 9.502, 6.986]]}}], "notes_on_the_results": {"notes": ["in the slab's own method the sheet's conduction edge lies at −0.08 eV from the Fermi level, so with 0.1 eV of smearing electrons enter that band and hold the Fermi level there; the electron barrier uses HSE06's edge with its spin–orbit shift, which lies at +0.37 eV from that one"]}, "run_times": ["starting structure from the learned potential PET-MAD, 2 runs (88 to 98 atoms): 38 to 59 s each on 16 vCPUs (Intel Xeon).", "r²SCAN+rVV10 relaxation in our DFT code (88 atoms): 361 s on 16 vCPUs (AMD EPYC).", "r²SCAN+rVV10 single point in our DFT code, 2 runs (88 to 98 atoms): 76 to 131 s each on 60 vCPUs (AMD EPYC).", "r²SCAN+rVV10 single points on the whole and its two parts in our DFT code (88 atoms): 152 s on 16 vCPUs (AMD EPYC).", "r²SCAN+rVV10 relaxation in our DFT code (98 atoms): 340 s on 60 vCPUs (AMD EPYC).", "r²SCAN+rVV10 single points on the whole and its two parts in our DFT code (98 atoms): 98 s on 60 vCPUs (AMD EPYC)."]}